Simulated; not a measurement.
{"formula": "BaRh3Cu2", "space_group": "P6/mmm", "property": "relaxed structure and formation energy", "method": {"name": "r²SCAN", "program": "dft", "known_error": "On alloys and other crystals with few anions or none in our tests, it missed measured formation enthalpies by 0.05 eV per atom and volumes by 1.5% on average. Its competing phases and elements may have used any of our builds. Put on one zero, their energies agreed within 0.13 meV per atom in nine of ten, but about one magnetic run in fifty ended in another state."}, "notes": ["A learned potential took the relaxation's first steps, and DFT finished it. No distortion of lower symmetry was looked for, except any that an order of spins or orbitals brings, so the crystal may be unstable against one.", "The hull is built from a list of measured and predicted phases of these elements, in the same method. Most of those were relaxed by a learned potential and then loosely by DFT, which in a few left the potential's cell as it was.", "In our tests the cohesive energies of 22 transition metals missed by 0.4 eV per atom on average, and a compound carries its elements' errors in proportion.", "The states at the Fermi level are averaged over about 0.1 eV.", "The formation energy is relative to bcc Ba, fcc Rh and fcc Cu.", "Our list of phases has no other structure of this formula, so none was compared.", "The calculation leaves out spin–orbit coupling, which is strong on Rh, and can change or remove the moments, and with them the order and any gap.", "r²SCAN can give a metal moments that are too large, or that the real one lacks, and can choose the wrong order."], "values": {"formation_energy_eV_per_atom": -0.052, "energy_above_hull_meV_per_atom": 46, "cohesive_energy_eV_per_atom": 4.41, "band_gap_eV": 0.0, "states_at_fermi_level_per_eV_per_atom": 0.62, "unenhanced_sommerfeld_coefficient_mJ_per_K2_per_mol_of_atoms": 1.46, "density_g_per_cm3": 9.14, "volume_Å3_per_atom": 17.35, "magnetic_order": "antiferromagnetic", "kind_of_order_is_decided_in_this_method": true, "net_moment_μB_per_formula_unit": 0.0, "dimensions_of_bonding": 3, "is_polar": false, "nearest_neighbours_Å": {"Rh–Cu": 2.57, "Ba–Cu": 3.13}, "neighbours": {"Ba": "6 Cu at 3.13 Å and 12 Rh at 3.40 Å", "Rh": "4 Cu at 2.57 Å, 4 Rh at 2.71 Å and 4 Ba at 3.40 Å [icosahedron]", "Cu": "6 Rh at 2.57 Å, 3 Ba at 3.13 Å and 3 Cu at 3.13 Å"}, "lowest_mixture_of_other_formulas": [{"formula": "BaRh2Cu", "space_group": "R3m", "share_of_atoms": 0.667, "formation_energy_eV_per_atom": -0.147, "structure_is_from": "Alexandria"}, {"formula": "Cu", "share_of_atoms": 0.167}, {"formula": "Rh", "share_of_atoms": 0.167}], "energy_above_that_mixture_meV_per_atom": 46}, "structure": {"cell": {"a": 5.422, "c": 4.088}, "sites": [["Ba", "1a", 0, 0, 0], ["Rh", "3g", 0.5, 0, 0.5], ["Cu", "2c", "1/3", "2/3", 0]], "relaxed_in": "r²SCAN", "before_relaxation": {"source": "a calculated one from the Alexandria database", "space_group": "P6/mmm", "cell": {"a": 5.502, "c": 4.106}, "sites": [["Ba", "1a", 0, 0, 0], ["Rh", "3g", 0.5, 0, 0.5], ["Cu", "2c", "1/3", "2/3", 0]]}}, "run_times": {"relaxation_and_ground_state": ["The learned potential PET-MAD, first guess at the structure, which DFT may not use (6 atoms): 11 s on 4 vCPUs (Intel Xeon).", "r²SCAN single point, 9 runs: from 7 s (6 atoms, 441 k-points, light settings) to 29 s (6 atoms, 972 k-points, spin-polarised) on 4 vCPUs (Intel Xeon), summing to 2.5 min.", "r²SCAN single point, 6 runs (12 atoms, spin-polarised): from 9 s (245 k-points, light settings) to 24 s (216 k-points, light settings) on 16 vCPUs (AMD EPYC), summing to 1.7 min.", "r²SCAN relaxation, 2 runs (spin-polarised): 14 s (6 atoms, 441 k-points, 7 steps) and 27 s (12 atoms, 486 k-points, 4 steps) on 16 vCPUs (AMD EPYC).", "r²SCAN single point with band energies (12 atoms, 486 k-points, bands at 95 k-points, spin-polarised): 23 s on 16 vCPUs (AMD EPYC).", "Together these used 54 vCPU-minutes."]}}